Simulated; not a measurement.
{"formula": "Rb3BiPu2Se6", "space_group": "C2/m", "property": "magnetic ground state among collinear orders", "method": {"name": "r²SCAN+rVV10", "program": "dft", "known_error": "On compounds of Ce, Yb and the actinides in our tests, it told rightly whether a magnet has a net moment or is an antiferromagnet in 29 of 41, and gave moments to 30 of 43 that have no magnetic order. Its competing phases and elements may have used any of our builds. Put on one zero, their energies agreed within 0.13 meV per atom in nine of ten, but about one magnetic run in fifty ended in another state."}, "notes": ["The moments are spins alone, and a site's is that within a sphere whose radius is about 0.4 of its atom's shortest bond.", "A label such as Se1 counts that element's sites, in the structure's order.", "A partly filled 5f shell has several states in r²SCAN, and a calculation can end in one that is up to 0.1 eV per atom above the lowest, with another gap and another ranking of the magnetic orders.", "The moments on plutonium are the spins alone, without the orbital moment, which opposes the spin and is usually as large or larger. The real moments on plutonium, and their order, may be quite different, or they may vanish. With five 5f electrons plutonium's real moment is about 1 μB at most, and with six it is zero, so a larger spin here doesn't mean a larger real moment.", "r²SCAN puts the filled 5f levels of plutonium too high and the empty ones too low, so the real gap may be much wider than r²SCAN's. The ground state leaves out spin–orbit coupling, which may narrow or close its gap."], "caution": "Some of these results are doubtful; see the notes after them.", "structure": {"cell": {"a": 7.481, "b": 12.956, "c": 8.243, "beta": 107.53}, "sites": [["Rb", "2a", 0, 0, 0], ["Rb", "4g", 0, 0.3349, 0], ["Bi", "2d", 0, 0.5, 0.5], ["Pu", "4h", 0, 0.1668, 0.5], ["Se", "4i", 0.2312, 0, 0.701], ["Se", "8j", 0.2351, 0.3325, 0.7015]], "relaxed_in": "r²SCAN+rVV10", "starting_structure": "a calculated one from the Alexandria database"}, "values": {"magnetic_order": "antiferromagnetic", "kind_of_order_is_decided_in_this_method": true, "net_moment_μB_per_formula_unit": 0.0, "site_moments_μB": {"Pu": [4.84, -4.84], "Se1": [0.05, -0.05], "Se2": [0.04, -0.04, 0.0]}}, "ground_state": {"method": "r²SCAN+rVV10", "program": "dft", "energy_above_hull_meV_per_atom": 0}, "notes_on_the_results": {"notes": ["By their coarse meshes of k-points, the list's energies can be several meV off.", "Spins are opposed in 1/3 of the Pu–Pu pairs at 4.32 Å.", "This is the lowest state found from 11 collinear starts. The list's distances and energies, per Pu, are from rougher runs with fewer k-points, on the structure relaxed from parallel spins. With the two compared states relaxed and with the full k-points, this state lies 4.7 meV per Pu below parallel spins. The list leaves out further states, from +5.1 up.", "In its magnetic order, a distortion shifts atoms by up to 0.02 Å, which is averaged out in the structure that is given.", "A further run with spin–orbit coupling didn't finish."]}}